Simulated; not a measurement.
{"material": "amorphous Zn₆₃Sn₃₇ oxide", "family": "amorphous oxide semiconductors", "design": {"base": "Sn", "second": "Zn", "second_percent": 63, "third": null, "third_percent": 0, "fourth": null, "fourth_percent": 0}, "nominal_atomic_percent": {"O": 57.81, "Sn": 15.61, "Zn": 26.58}, "method": "One cell of this glass, which learned potentials quenched from the melt and DFT then relaxed. One cell's values scatter about the glass's. Springs kept the hot anions from pairing. So fast a quench leaves more disorder than a real glass has, and the composition may really crystallise or unmix. VASP then calculated the cells in r²SCAN+rVV10 at one k-point, without spin. A cell counts as relaxed if no force is over 0.15 eV/Å. A learned potential proposes how the ions follow a strain or a field, and directions in which it slides are pinned. That can leave one cell's modulus a fifth too high. The moduli are Voigt's averages, an upper bound. Neighbours are counted within 1.32 times the cation's usual distance to its three nearest anions, and their means are over the cations. The mean bond length averages each kind of bond's median. The formation energy is from the elements' crystals and molecules, whose runs had their own cutoff and k-meshes, with no correction. The electrons' responses are plain r²SCAN's. ε∞ is from our DFT code, by perturbation theory on a 3×3×3 mesh, with the cells as VASP had relaxed them. The ions' part of κ is VASP's, with Born charges from a finite field at one k-point. The spectrum is VASP's, of independent electrons on a 3×3×3 mesh, with the empty bands raised by HSE06's shift. Tauc's line is fitted where α is 30,000 to 200,000 per cm, and no gap is given where it ends well below the cells' lowest transitions. The index is at 633 nm, from our DFT code's ε∞, with that spectrum's dispersion.", "check_against_measurements": {"summary": "Against measurements on dense films and bulk glasses of oxides and oxynitrides, this method's mean error, and its root-mean-square error in a change, were: density 1% low and 5% (45 cases); Young's modulus 18% low and 21% (29 cases); index 1% high and 3% (34 cases); dielectric constant κ 3% low and 37% (76 cases); Tauc gap 13% low and 23% (31 cases, and 1 with no value). Over amorphous materials of all sorts, they were 1% high and 2% for 50 bond lengths, and 1% high and 13% for 53 coordination numbers. No formation energy or thermal conductivity was compared. Those cases had ε∞ from VASP's finite field at one k-point, so the index and κ with our DFT code's ε∞ haven't been compared with measurements.", "properties": {"density": {"bar": "met", "least_change_taken_as_resolved": "12%"}, "Young's modulus": {"bar": "missed, with an error in a change of 21% (23% among films), against a bar of 11% and 64% for predicting no change", "least_change_taken_as_resolved": "26%"}, "refractive index": {"bar": "missed, with an error in a change of 4.1% among films, against a bar of 3.5% and 19% for predicting no change", "least_change_taken_as_resolved": "7%"}, "dielectric constant κ": {"bar": "missed, with an error in a change of 37% (45% among films), against a bar of 15% and 90% for predicting no change", "least_change_taken_as_resolved": "57%"}, "mean bond length": {"bar": "missed, with an error in a change of 2.7% among films, against a bar of 2% and 22% for predicting no change", "least_change_taken_as_resolved": "4%"}, "mean coordination number": {"bar": "missed, with an error in a change of 13% (15% among films), against a bar of 10% and 69% for predicting no change", "least_change_taken_as_resolved": "17%"}}}, "atoms_in_the_cell": {"O": 59, "Sn": 16, "Zn": 27}, "density_g_per_cm3": 6.101, "youngs_modulus_gpa": 109.127, "mean_coordination": 4.814, "mean_bond_length_angstrom": 2.015, "formation_energy_ev_per_atom": -1.649, "static_dielectric_constant": 14.9, "refractive_index": 2.15, "bulk_modulus_gpa": 114.506, "shear_modulus_gpa": 40.684, "electronic_dielectric_constant": 4.341, "hse06_gap_between_levels_at_gamma_ev": 2.012, "failures": [], "structure_from_the_learned_potential": {"cubic_cell_side_angstrom": 10.803, "positions_angstrom": {"O": [[1.539, 5.314, 7.636], [2.214, 8.274, 2.66], [8.051, 0.173, 2.036], [2.333, 8.997, 9.962], [4.843, 8.502, 8.514], [8.29, 5.407, 0.785], [3.624, 1.55, 10.794], [1.331, 3.116, 5.241], [0.378, 1.785, 0.136], [5.22, 0.331, 2.76], [2.795, 10.398, 7.109], [8.879, 6.47, 4.022], [6.554, 5.255, 3.922], [5.405, 3.813, 1.527], [7.295, 8.889, 3.686], [6.771, 4.478, 6.723], [5.201, 5.983, 10.324], [4.778, 9.173, 0.336], [9.778, 2.817, 7.723], [8.067, 0.378, 4.976], [9.024, 9.266, 6.781], [1.285, 5.989, 4.909], [9.616, 5.415, 6.78], [7.38, 3.746, 9.449], [0.722, 3.494, 2.457], [7.795, 8.954, 9.788], [5.472, 0.429, 8.966], [10.622, 0.905, 2.822], [7.036, 7.283, 6.024], [8.021, 7.862, 1.479], [2.5, 3.821, 10.76], [3.372, 2.596, 2.877], [4.086, 4.298, 5.31], [10.461, 9.743, 1.245], [2.542, 6.403, 10.681], [3.633, 7.479, 5.498], [4.525, 6.008, 7.628], [2.263, 10.586, 4.398], [0.085, 6.248, 1.922], [0.075, 10.363, 8.923], [10.493, 4.529, 10.046], [8.927, 3.001, 1.663], [2.249, 0.267, 1.605], [4.066, 1.51, 5.968], [9.05, 3.323, 4.905], [3.324, 5.391, 2.718], [8.871, 1.151, 9.789], [5.244, 7.483, 2.52], [6.732, 1.795, 0.354], [10.758, 0.955, 5.788], [1.705, 2.185, 8.174], [10.138, 7.6, 9.68], [7.675, 6.222, 8.801], [5.985, 2.581, 4.314], [0.91, 8.475, 6.593], [5.588, 9.576, 6.131], [10.431, 8.978, 3.865], [6.943, 1.765, 7.156], [4.896, 3.297, 8.32]], "Sn": [[8.893, 9.246, 2.54], [6.921, 1.792, 9.182], [4.941, 4.132, 3.456], [9.413, 1.168, 1.006], [10.613, 2.316, 4.2], [10.102, 4.576, 1.208], [6.011, 5.06, 8.642], [3.976, 7.624, 10.069], [2.088, 2.288, 1.275], [5.432, 2.957, 6.277], [8.052, 5.329, 5.397], [7.489, 9.342, 5.595], [8.34, 7.117, 10.463], [5.221, 7.646, 6.726], [1.155, 9.992, 2.823], [10.754, 1.569, 8.944]], "Zn": [[0.469, 8.842, 10.558], [9.066, 4.639, 8.611], [3.291, 2.651, 9.205], [7.063, 6.846, 2.932], [3.979, 4.92, 0.705], [3.305, 10.465, 0.065], [5.394, 9.307, 2.295], [9.283, 9.205, 8.633], [1.88, 6.717, 1.632], [0.364, 3.932, 6.783], [2.974, 5.588, 6.314], [7.215, 3.741, 0.757], [2.009, 1.325, 6.336], [6.917, 1.001, 3.581], [2.565, 9.107, 5.628], [10.726, 6.79, 3.843], [5.1, 1.707, 1.301], [10.545, 9.86, 5.761], [4.652, 0.082, 7.268], [3.711, 7.232, 3.56], [0.321, 6.664, 6.656], [3.823, 1.0, 4.019], [8.657, 1.835, 6.234], [6.096, 9.623, 9.71], [1.47, 5.109, 9.555], [1.97, 4.445, 3.88], [1.619, 9.429, 8.182]]}}, "structure_relaxed_by_dft": {"cubic_cell_side_angstrom": 10.785, "positions_angstrom": {"O": [[1.532, 5.321, 7.629], [2.199, 8.26, 2.667], [8.031, 0.17, 2.048], [2.34, 8.974, 9.955], [4.845, 8.489, 8.511], [8.269, 5.406, 0.789], [3.62, 1.556, 10.781], [1.32, 3.103, 5.233], [0.363, 1.793, 0.141], [5.2, 0.32, 2.763], [2.788, 10.382, 7.092], [8.875, 6.462, 4.001], [6.546, 5.233, 3.902], [5.386, 3.781, 1.515], [7.249, 8.859, 3.667], [6.752, 4.478, 6.707], [5.215, 5.974, 10.317], [4.789, 9.171, 0.345], [9.761, 2.82, 7.713], [8.052, 0.363, 4.964], [9.005, 9.23, 6.764], [1.301, 5.972, 4.897], [9.6, 5.404, 6.755], [7.369, 3.746, 9.437], [0.71, 3.496, 2.457], [7.805, 8.954, 9.767], [5.453, 0.446, 8.965], [10.599, 0.907, 2.815], [7.02, 7.258, 6.007], [7.984, 7.858, 1.458], [2.48, 3.82, 10.741], [3.334, 2.604, 2.897], [4.086, 4.298, 5.3], [10.428, 9.721, 1.246], [2.554, 6.39, 10.67], [3.634, 7.473, 5.487], [4.503, 5.997, 7.625], [2.239, 10.589, 4.398], [0.077, 6.25, 1.905], [0.096, 10.35, 8.906], [10.467, 4.516, 10.022], [8.906, 2.996, 1.667], [2.226, 0.268, 1.593], [4.057, 1.514, 5.967], [8.998, 3.314, 4.877], [3.317, 5.379, 2.706], [8.856, 1.135, 9.757], [5.219, 7.439, 2.472], [6.751, 1.775, 0.362], [10.708, 0.965, 5.788], [1.702, 2.192, 8.155], [10.14, 7.571, 9.661], [7.653, 6.232, 8.769], [5.966, 2.571, 4.3], [0.914, 8.454, 6.582], [5.579, 9.56, 6.132], [10.407, 8.958, 3.866], [6.932, 1.76, 7.139], [4.892, 3.296, 8.313]], "Sn": [[8.866, 9.217, 2.54], [6.916, 1.794, 9.166], [4.928, 4.122, 3.441], [9.375, 1.164, 0.997], [10.576, 2.32, 4.187], [10.08, 4.572, 1.203], [6.002, 5.057, 8.627], [3.992, 7.618, 10.082], [2.075, 2.289, 1.275], [5.425, 2.955, 6.265], [8.042, 5.315, 5.373], [7.472, 9.31, 5.576], [8.332, 7.107, 10.43], [5.212, 7.631, 6.724], [1.142, 9.978, 2.821], [10.738, 1.571, 8.932]], "Zn": [[0.476, 8.83, 10.545], [9.052, 4.637, 8.577], [3.287, 2.655, 9.188], [7.049, 6.804, 2.891], [3.973, 4.906, 0.691], [3.31, 10.453, 0.068], [5.412, 9.277, 2.295], [9.294, 9.195, 8.611], [1.891, 6.679, 1.65], [0.393, 3.912, 6.799], [2.954, 5.593, 6.286], [7.196, 3.739, 0.766], [2.003, 1.322, 6.318], [6.904, 1.004, 3.572], [2.564, 9.096, 5.611], [10.728, 6.795, 3.833], [5.108, 1.676, 1.296], [10.53, 9.845, 5.76], [4.64, 0.087, 7.269], [3.711, 7.222, 3.558], [0.308, 6.654, 6.642], [3.815, 1.002, 4.022], [8.657, 1.806, 6.235], [6.106, 9.623, 9.696], [1.46, 5.132, 9.543], [1.983, 4.412, 3.874], [1.634, 9.393, 8.176]]}}, "run_times": ["r²SCAN response to a field in our DFT code, 4 runs (97 to 102 atoms): 26 to 31 s each on one H100."]}